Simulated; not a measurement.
{"formula": "Hf2InB", "space_group": "P6_3/mmc", "property": "orbital make-up of the electronic states", "method": {"name": "r²SCAN, with Löwdin's projections of the states", "program": "our DFT code", "known_error": "In our tests on 61 crystals, our DFT code and VASP agreed within 0.05 eV on a centre and 1 point on a share nine times in ten, but another choice of orbitals often changes a share by 10 to 60% of itself, and typically moves a centre by 0.1 eV, or by 0.3 for an early metal's d and 0.7 for a metal's p."}, "notes": ["Our DFT code projects the states on free atoms' orbitals, made orthogonal by Löwdin's method, and our own script averages over energy, so counts and shares are approximate.", "A shell's centre is the mean energy of the middle 80% of its filled states, over all its element's atoms, and its marks are the means around their 10% and 90% points. Its count includes its share of the bonds, so a formally empty shell has one too.", "Energies are from the Fermi level, and states are counted down to −17 eV. A shell may have gaps between its marks, so its centre is a mean and needn't be a level. Weight in a distant band can pull a mark far out, and the centre too.", "Densities of states are of both spins, and are converged to about 5%, except beside narrow peaks and in dips. Those at the Fermi level are averaged over about 0.1 eV, so beside a steep edge they take in its tail.", "The rest of the states lies in shells that aren't named, such as most elements' outer s, or in no orbital, as between the atoms. Most metals' empty p shells aren't projected on, so their neighbours' counts and shares take in part of that weight.", "These states are calculated without spin–orbit coupling, which would split Hf 5d and In 5p."], "structure": {"cell": {"a": 3.407, "c": 15.11}, "sites": [["Hf", "4f", "1/3", "2/3", 0.5839], ["In", "2c", "1/3", "2/3", 0.25], ["B", "2a", 0, 0, 0]], "relaxed_in": "r²SCAN", "starting_structure": "a calculated one, made by putting other elements into a structure from the Materials Project or the Crystallography Open Database and relaxing it with the learned potential PET-OMat"}, "values": {"filled_shells": {"Hf 5d": {"electrons_per_atom": 2.8, "centre_eV": -1.87, "lower_mark_eV": -5.7, "upper_mark_eV": -0.4}, "In 5s": {"electrons_per_atom": 1.2, "centre_eV": -4.99, "lower_mark_eV": -7.5, "upper_mark_eV": -1.9}, "In 5p": {"electrons_per_atom": 2.2, "centre_eV": -2.07, "lower_mark_eV": -6.2, "upper_mark_eV": -0.4}, "B 2p": {"electrons_per_atom": 2.7, "centre_eV": -1.81, "lower_mark_eV": -3.9, "upper_mark_eV": -0.6}}, "states_at_the_fermi_level_per_eV_per_atom": 0.48, "mean_states_per_eV_per_atom_in_ranges_from_the_fermi_level": {"−1.5 to 0 eV": 0.97, "−0.3 to 0 eV": 0.52, "0 to 0.3 eV": 0.44, "0 to 1.5 eV": 0.33}, "shares_at_the_fermi_level_percent": {"Hf 5d": 68, "In 5p": 19, "B 2p": 7, "In 5s": 2, "the rest": 4}, "states_at_the_fermi_level_per_eV_per_atom_of_its_element": {"Hf 5d": 0.66, "In 5s": 0.041, "In 5p": 0.36, "B 2p": 0.14}}, "ground_state": {"method": "r²SCAN", "program": "our DFT code", "energy_above_hull_meV_per_atom": 60, "magnetic_order": "none"}, "notes_on_the_results": {"notes": ["Within 1.5 eV of the Fermi level the density of states, per eV and atom and averaged over about 0.1 eV, is highest (1.79) at −0.75 eV. It stays above half of that from −1.33 to −0.53 eV. Within 1.5 eV of the Fermi level it is lowest (0.26) at +0.90 eV."]}, "run_times": {"this_property": ["Our DFT code, r²SCAN single point with density of states (8 atoms, 432 k-points, 2,420-point k-mesh for the density of states): 36 s on 4 vCPUs (AMD EPYC)."]}}